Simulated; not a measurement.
{"formula": "Ni6PdO8", "space_group": "Fm-3m", "property": "dielectric response", "method": {"name": "r²SCAN+U (U = 2.4 eV on Ni) finite displacements for the vibrations and the Born charges, by forces and Berry phases, and HSE06 perturbation theory for the electronic permittivity, at 0 K, in its magnetic order and averaged over that order's domains", "program": "dft", "known_error": "In our tests of this method on magnetic insulators in which HSE06 gave a value, most of them with a U, the electronic permittivity was typically 5% from the measured one (12 crystals, whose mean errors reached 10%), and the static one typically 7% (15, many measured at room temperature, whose mean errors reached 21%)."}, "notes": ["Perturbation theory here doesn't take r²SCAN with spin, so the electronic permittivity is HSE06's, on the same structure.", "The indices and the reflectance, at normal incidence, hold well below the gap and above the vibrations, and the polarisability is by Clausius and Mossotti's relation.", "Tensors have x along a and y in the plane of a and b, and a Born tensor is that of the atom at its site's listed position, with a row for each direction of the field. An element's sites are numbered in the structure's order.", "The listed frequencies are harmonic, at Γ and transverse, with each degenerate set given once. Stability away from Γ wasn't calculated.", "The remaining notes are on the crystal's structure and ground state.", "In our tests on oxides of divalent Mn or Ni, the gap in r²SCAN with a U was mostly too narrow, by up to 1.8 eV.", "r²SCAN+U can choose the wrong magnetic order, or give one to a crystal that really has none."], "values": {"static_permittivity": 10.6, "electronic_permittivity": 5.2, "ionic_permittivity": 5.39, "refractive_index": 2.28, "principal_refractive_indices": [2.281, 2.281, 2.281], "birefringence": 0.0, "reflectance_below_the_gap": 0.152, "electronic_polarisability_Å3_per_formula_unit": 20.6, "static_permittivity_tensor": [[10.6, 0, 0], [0, 10.6, 0], [0, 0, 10.6]], "electronic_permittivity_tensor": [[5.2, 0, 0], [0, 5.2, 0], [0, 0, 5.2]], "born_charges_e": [{"site": "Ni", "mean": 2.2, "tensor": [[2.24, 0, 0], [0, 2.18, 0.8], [0, 0.8, 2.18]]}, {"site": "Pd", "mean": 2.56}, {"site": "O1", "mean": -2.17}, {"site": "O2", "mean": -1.9, "tensor": [[-2.0, 0, 0], [0, -1.85, 0], [0, 0, -1.85]]}], "infrared_active_frequencies_cm-1": [191, 243, 302, 400, 468, 582], "permittivity_that_each_adds": [0.46, 0.0, 1.03, 3.18, 0.12, 0.6], "other_optical_frequencies_cm-1": [155, 204, 214, 316, 329, 332, 438, 534, 542, 579], "highest_polar_longitudinal_frequency_cm-1": 643}, "structure": {"cell": {"a": 8.391}, "sites": [["Ni", "24d", 0, 0.25, 0.25], ["Pd", "4a", 0, 0, 0], ["O", "8c", 0.25, 0.25, 0.25], ["O", "24e", 0.2373, 0, 0]], "relaxed_in": "r²SCAN+U (U = 2.4 eV on Ni)", "starting_structure": "a calculated one from the Open Quantum Materials Database"}, "ground_state": {"method": "r²SCAN+U", "program": "dft", "energy_above_hull_meV_per_atom": 1, "magnetic_order": "antiferromagnetic"}, "notes_on_the_results": {"notes": ["Of the 5.39 that the ions add to the mean permittivity, 3.18 comes from the vibration at 400 cm⁻¹ (kinetic energy 85% O and 14% Ni), 1.03 from that at 302 cm⁻¹ (79% Ni and 13% Pd) and 0.60 from that at 582 cm⁻¹ (75% O and 24% Pd). The lowest vibration that adds 0.1 or more is at 191 cm⁻¹ (50% Ni, 37% Pd and 13% O), and adds 0.46. The polar vibrations' mean frequency, weighted by what each adds and taken over inverse squares, is 342 cm⁻¹.", "The lowest optical vibration's kinetic energy is 97% Ni, and the highest one's 75% O and 24% Pd.", "The structure's symmetry forbids piezoelectricity.", "For comparison, the crystal was relaxed again and calculated wholly in PBEsol, with a U of 6.2 eV on Ni. Its volume there is 0.2% smaller. Its gap on the k-mesh is then 2.06 eV. That gives a mean electronic permittivity of 5.82 and a static one of 11.3, with the lowest vibration at 152 cm⁻¹. That relaxation, and any run in PBEsol with phonons or Berry phases, count in this record's times, but not in its values."]}, "run_times": {"this_property": ["r²SCAN+U finite-difference Γ-point phonons with their ground state (15 atoms, 5×5×5 k-mesh, spin-polarised): 91 s on 16 vCPUs (AMD EPYC).", "r²SCAN+U single point with Berry-phase polarisation, 8 runs (15 atoms, 5×5×5 k-mesh, spin-polarised): 30 to 79 s each on 4 vCPUs (Intel Xeon), summing to 7.5 min.", "r²SCAN+U single point with Berry-phase polarisation, 4 runs (15 atoms, 5×5×5 k-mesh, spin-polarised): 10 to 40 s each on 16 vCPUs, summing to 1.8 min.", "HSE06 single point (15 atoms, 3×3×3 k-mesh, spin-polarised): 28 s on 16 vCPUs (Intel Xeon).", "HSE06 DFPT permittivity and Born charges with their ground state (15 atoms, 3×3×3 k-mesh, further k-points of its own for the field's response, spin-polarised): 2.5 min on 16 vCPUs (AMD EPYC).", "PBEsol+U single point, 2 runs (15 atoms, spin-polarised): 18 s (4×4×4 k-mesh) and 34 s (7×7×7 k-mesh) on 4 vCPUs (Intel Xeon).", "PBEsol+U relaxation (15 atoms, 4×4×4 k-mesh, spin-polarised, 5 steps): 18 s on 4 vCPUs (Intel Xeon).", "PBEsol+U single point with band energies (15 atoms, 7×7×7 k-mesh, bands at 63 k-points, spin-polarised): 15 s on 16 vCPUs (Intel Xeon).", "PBEsol+U single point with band energies, 2 runs (15 atoms, 7×7×7 k-mesh, spin-polarised): 42 s (bands at 11 k-points) and 49 s (bands at 27 k-points) on 4 vCPUs (Intel Xeon).", "PBEsol+U DFPT Γ-point phonons, permittivity and Born charges with their ground state (15 atoms, 5×5×5 k-mesh, further k-points of its own for the field's response, spin-polarised): 2.5 min on 16 vCPUs (Intel Xeon).", "Together these used 3.1 vCPU-hours."]}}